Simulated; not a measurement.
{"formula": "CaAlF5", "space_group": "Immm", "property": "spin–orbit splittings at the band edges", "method": {"name": "r²SCAN with spin–orbit coupling", "program": "dft", "known_error": "In our tests on 11 semiconductors with no atom heavier than tellurium, r²SCAN's split-off energies were typically 5% under the measured ones (in Carrier and Wei, arXiv:cond-mat/0403409), while its gaps are usually too narrow, and its spin splittings have had only one test against measurement (Sakano et al., arXiv:1205.3005)."}, "notes": ["The bands, and so the gap, were made self-consistent with spin–orbit coupling, with no atom moved.", "The crystal has an inversion, which with time reversal keeps every level twofold, so no band's spins are split.", "Coordinates of k are in the reciprocal axes of the conventional cell.", "The remaining notes are on the crystal's structure and ground state.", "The gap of a halide in r²SCAN is typically 25 to 35% too narrow, by our tests."], "values": {"r²SCAN_gap_without_the_coupling_eV": 8.01, "r²SCAN_gap_with_the_coupling_eV": 8.01, "valence_top_at": "zone-boundary point k = (0.5, 0.5, 0)", "conduction_bottom_at": "Γ", "valence_spin_splitting_meV": 0, "valence_spin_splitting_coefficient_α_eV_Å": 0, "conduction_spin_splitting_meV": 0, "conduction_spin_splitting_coefficient_α_eV_Å": 0}, "structure": {"cell": {"a": 3.684, "b": 6.4, "c": 7.917}, "sites": [["Ca", "2a", 0, 0, 0], ["Al", "2c", 0.5, 0.5, 0], ["F", "2d", 0.5, 0, 0.5], ["F", "4h", 0, 0.2843, 0.5], ["F", "4i", 0, 0, 0.2771]], "relaxed_in": "r²SCAN", "starting_structure": "a calculated one from the Alexandria database"}, "ground_state": {"method": "r²SCAN", "program": "dft", "energy_above_hull_meV_per_atom": 16, "magnetic_order": "none"}, "notes_on_the_results": {"notes": ["Without the coupling, neither edge is a threefold level that lies clear of the other bands, so no split-off energy is given.", "The remaining notes are on the crystal's structure and ground state.", "Another structure of this formula, a measured one (COD 1000300) in space group C2/c, lies 11 meV per atom below the crystal."]}, "run_times": {"this_property": ["r²SCAN+SOC single point with band energies (7 atoms, 96 k-points, with a search for the band edges over many further k-points): 6 s on 16 vCPUs (AMD EPYC)."]}}